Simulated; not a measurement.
{"material": "amorphous Ti₀.₉Y₀.₁O₁.₉₅ on Si", "family": "amorphous insulators on silicon, germanium and other cubic channels", "design": {"channel": "Si", "host": "Ti", "guest": "Y", "share": 0.1, "nitrogen": 0}, "what": "one periodic stack of amorphous Ti₀.₉Y₀.₁O₁.₉₅ and Si(001), with two interfaces", "formula": "Ti35Y4O92Si88", "method": "A stack is periodic, with two abrupt interfaces on Si(001), and has no native oxide, interlayer, hydrogen or fixed charge. The insulator has just enough extra anions to take the electrons of the faces' cut bonds. The insulator was melted and quenched between the faces by the learned potential PET-MAD, with every mass set to 25 u, under restraints that keep the channel whole, its back bonds free of anions, the anions apart and the film unpolarised. Then r²SCAN relaxed it for up to about eight steps at one k-point, with the channel's inner planes held, and lined up the two sides by the potentials at their atoms. The insulator's edges are medians over 6 cells of the glass alone, which PET-MAD quenched and r²SCAN relaxed. They are from PBE0 with 1/ε∞ of exact exchange, in one snapshot of PET-MAD's zero-point and 300 K vibrations. The channel's edges are HSE06's at r²SCAN's lattice, with the valence edge raised as spin–orbit coupling raises r²SCAN's. The code is our DFT code, but for the channel's lattice and spin–orbit shift and the glass's ε∞, which are VASP's.", "check_against_measurements": {"summary": "This method failed its check, against internal photoemission from one group on 12 channels and photoemission from seven groups on silicon. Between channels, a change in the insulator's conduction edge over the channel's valence edge was 0.68 eV off (root mean square), where 0.5 was allowed and predicting no change gives 0.70. A change of insulator was 0.69 eV off for electrons, against 0.64, and 0.87 for holes, against 0.92. Without silica, both were about twice as far off as predicting no change. Against internal photoemission, the conduction edges of insulators other than silica lay 0.5 eV too low on silicon, on average, and 0.5 eV too high on germanium. Barriers for holes were 0.7 eV too high on average, and Al₂O₃'s and HfO₂'s on silicon 0.9 to 2.3 eV too high. Nine of the alloy channels weren't compared, SiGe among them. The channel's gap, which the barrier for electrons subtracts, is unchecked, as are the density, the permittivity and the bonds.", "properties": {}}, "caveats": ["The potential feels no long-range field, and it sets where the ions near the interface end up, and so the interface's dipole. Melting eight pairs again in r²SCAN moved their mean barriers by up to 0.7 eV, and the standard errors leave that out.", "A stack has a gap if r²SCAN gives it over 0.3 eV at its one k-point. The others are averaged in, and the mean is unsound if they are the majority.", "By our own rule, a cell is partly crystallised if its cations' strongest Bragg peak is over half a perfect crystal's. Glassy ones have 0.15 to 0.4 of it, and some lie between.", "The hybrid's gaps of these glasses can miss those of real films by about 2 eV either way. Silica's is 9.9 eV against a measured 8.9 (Afanas'ev and Stesmans, 2000)."], "against_photoemission": "This very pair wasn't compared. In the check's TiO₂ on Si, the barrier for holes is 1.13 eV above one group's measured value. This design may miss by another amount.", "this_stack": {"electron_barrier_ev": 0.303, "hole_barrier_ev": 3.239, "r2scan_gap_at_one_k_point_ev": 0.414}, "mean_of_all_stacks": {"electron_barrier_ev": 0.169, "hole_barrier_ev": 3.373, "percent_with_a_gap": 70.0}, "partly_crystallised": false, "strongest_bragg_peak_of_the_cations": 0.303, "mean_atom_of_the_channel_faces": {"bonds_to_insulator_anions": 2.0, "bonds_to_insulator_cations": 0.0, "bonds_along_the_face": 0.0, "share_with_under_four_bonds": 0.0}, "largest_force_left_ev_angstrom": 0.09, "quench_ps": 13.8, "structure_from_learned_potential": {"lattice_angstrom": [[10.88, 0.0, 0.0], [0.0, 10.88, 0.0], [0.0, 0.0, 30.849]], "sites_fractional": [["Si", 0.9833, 0.9814, 0.4383], ["Si", 0.2764, 0.2741, 0.4374], ["Si", 0.0173, 0.5067, 0.446], ["Si", 0.2152, 0.7179, 0.4365], ["Si", 0.5202, 0.0241, 0.4403], ["Si", 0.7314, 0.2257, 0.4426], ["Si", 0.4756, 0.4847, 0.4411], ["Si", 0.7675, 0.7839, 0.4486], ["Si", 0.123, 0.3752, 0.3969], ["Si", 0.3783, 0.1263, 0.3954], ["Si", 0.1186, 0.8691, 0.3944], ["Si", 0.3701, 0.6215, 0.3954], ["Si", 0.6253, 0.3751, 0.4], ["Si", 0.8725, 0.124, 0.3963], ["Si", 0.6255, 0.8753, 0.3988], ["Si", 0.8687, 0.6232, 0.4047], ["Si", 0.9989, 0.2491, 0.3533], ["Si", 0.2492, 0.9983, 0.3533], ["Si", 0.9909, 0.7427, 0.3535], ["Si", 0.2471, 0.4975, 0.3515], ["Si", 0.5032, 0.2528, 0.3526], ["Si", 0.7484, 0.9982, 0.3526], ["Si", 0.4996, 0.7502, 0.3541], ["Si", 0.7496, 0.5014, 0.3559], ["Si", 0.125, 0.125, 0.3086], ["Si", 0.375, 0.375, 0.3086], ["Si", 0.125, 0.625, 0.3086], ["Si", 0.375, 0.875, 0.3086], ["Si", 0.625, 0.125, 0.3086], ["Si", 0.875, 0.375, 0.3086], ["Si", 0.625, 0.625, 0.3086], ["Si", 0.875, 0.875, 0.3086], ["Si", 0.0, 0.0, 0.2645], ["Si", 0.25, 0.25, 0.2645], ["Si", 0.0, 0.5, 0.2645], ["Si", 0.25, 0.75, 0.2645], ["Si", 0.5, 0.0, 0.2645], ["Si", 0.75, 0.25, 0.2645], ["Si", 0.5, 0.5, 0.2645], ["Si", 0.75, 0.75, 0.2645], ["Si", 0.125, 0.375, 0.2204], ["Si", 0.375, 0.125, 0.2204], ["Si", 0.125, 0.875, 0.2204], ["Si", 0.375, 0.625, 0.2204], ["Si", 0.625, 0.375, 0.2204], ["Si", 0.875, 0.125, 0.2204], ["Si", 0.625, 0.875, 0.2204], ["Si", 0.875, 0.625, 0.2204], ["Si", 0.0, 0.25, 0.1763], ["Si", 0.25, 0.0, 0.1763], ["Si", 0.0, 0.75, 0.1763], ["Si", 0.25, 0.5, 0.1763], ["Si", 0.5, 0.25, 0.1763], ["Si", 0.75, 0.0, 0.1763], ["Si", 0.5, 0.75, 0.1763], ["Si", 0.75, 0.5, 0.1763], ["Si", 0.125, 0.125, 0.1323], ["Si", 0.375, 0.375, 0.1323], ["Si", 0.125, 0.625, 0.1323], ["Si", 0.375, 0.875, 0.1323], ["Si", 0.625, 0.125, 0.1323], ["Si", 0.875, 0.375, 0.1323], ["Si", 0.625, 0.625, 0.1323], ["Si", 0.875, 0.875, 0.1323], ["Si", 0.0038, 0.995, 0.0885], ["Si", 0.249, 0.2539, 0.0871], ["Si", 0.0027, 0.496, 0.0857], ["Si", 0.2562, 0.7489, 0.0875], ["Si", 0.4986, 0.9984, 0.0897], ["Si", 0.7512, 0.254, 0.0879], ["Si", 0.5004, 0.4997, 0.0871], ["Si", 0.7562, 0.7465, 0.088], ["Si", 0.1298, 0.3755, 0.0381], ["Si", 0.3764, 0.1246, 0.0465], ["Si", 0.1363, 0.8769, 0.0438], ["Si", 0.3819, 0.6277, 0.0412], ["Si", 0.6298, 0.3818, 0.0423], ["Si", 0.8808, 0.1255, 0.0469], ["Si", 0.6281, 0.876, 0.0476], ["Si", 0.8804, 0.6238, 0.0413], ["Si", 0.0201, 0.2191, 0.9988], ["Si", 0.2408, 0.0227, 0.9988], ["Si", 0.033, 0.7318, 0.0012], ["Si", 0.2411, 0.5253, 0.995], ["Si", 0.5249, 0.2249, 0.0048], ["Si", 0.7325, 0.0217, 0.0061], ["Si", 0.5314, 0.7399, 0.0002], ["Si", 0.7358, 0.5229, 0.9951], ["O", 0.71, 0.0907, 0.7167], ["O", 0.9768, 0.3704, 0.6634], ["Ti", 0.9923, 0.699, 0.7716], ["Ti", 0.7759, 0.5333, 0.7848], ["O", 0.6665, 0.8077, 0.5933], ["O", 0.6927, 0.0342, 0.5462], ["Ti", 0.9053, 0.3254, 0.5298], ["O", 0.609, 0.1281, 0.6274], ["O", 0.6435, 0.6439, 0.9845], ["O", 0.1247, 0.515, 0.8819], ["O", 0.8105, 0.7016, 0.7892], ["O", 0.7155, 0.7759, 0.4982], ["Ti", 0.9811, 0.7463, 0.6048], ["Ti", 0.4849, 0.392, 0.8179], ["O", 0.3707, 0.5443, 0.8414], ["O", 0.0768, 0.0819, 0.811], ["O", 0.858, 0.9631, 0.6629], ["O", 0.0116, 0.2032, 0.5457], ["Y", 0.1029, 0.225, 0.6237], ["O", 0.784, 0.9616, 0.9613], ["Ti", 0.9389, 0.9906, 0.8035], ["Y", 0.3783, 0.9052, 0.8968], ["O", 0.5161, 0.5539, 0.4856], ["O", 0.5017, 0.3192, 0.6976], ["Ti", 0.4308, 0.2354, 0.903], ["O", 0.5215, 0.1022, 0.8828], ["Ti", 0.7658, 0.1096, 0.6593], ["O", 0.0497, 0.0387, 0.4801], ["O", 0.7688, 0.2192, 0.8773], ["O", 0.8463, 0.6764, 0.6287], ["Y", 0.6425, 0.8272, 0.8038], ["O", 0.1398, 0.3412, 0.8041], ["Ti", 0.6264, 0.1763, 0.566], ["Ti", 0.9255, 0.1829, 0.8979], ["O", 0.233, 0.9796, 0.5387], ["O", 0.029, 0.8442, 0.8113], ["O", 0.5947, 0.5809, 0.5773], ["O", 0.059, 0.7703, 0.7245], ["O", 0.8796, 0.8831, 0.4547], ["Ti", 0.4723, 0.6042, 0.5405], ["O", 0.638, 0.4964, 0.8175], ["O", 0.1284, 0.1192, 0.9886], ["Ti", 0.6453, 0.4066, 0.6888], ["O", 0.8879, 0.1816, 0.6269], ["O", 0.5573, 0.0178, 0.7984], ["O", 0.3108, 0.6662, 0.7259], ["O", 0.2849, 0.7286, 0.9025], ["Ti", 0.2163, 0.7356, 0.6757], ["Y", 0.7167, 0.4296, 0.884], ["O", 0.0395, 0.2646, 0.868], ["O", 0.0958, 0.5964, 0.8009], ["O", 0.265, 0.2199, 0.8963], ["O", 0.9877, 0.7997, 0.957], ["O", 0.2043, 0.3965, 0.614], ["O", 0.5005, 0.6975, 0.7726], ["O", 0.0839, 0.6447, 0.575], ["O", 0.2871, 0.7793, 0.812], ["O", 0.4615, 0.2636, 0.9593], ["Ti", 0.9964, 0.9318, 0.6922], ["O", 0.2951, 0.1649, 0.653], ["O", 0.398, 0.4557, 0.7688], ["O", 0.3041, 0.4958, 0.9484], ["O", 0.1307, 0.6255, 0.9867], ["Ti", 0.7464, 0.8721, 0.5482], ["O", 0.7766, 0.4626, 0.9503], ["O", 0.6247, 0.1244, 0.4547], ["O", 0.1002, 0.0609, 0.6813], ["O", 0.9319, 0.548, 0.7426], ["Ti", 0.2641, 0.3458, 0.7623], ["Ti", 0.8349, 0.3575, 0.6226], ["O", 0.7758, 0.0057, 0.8237], ["O", 0.3473, 0.8536, 0.6817], ["O", 0.9351, 0.4153, 0.5806], ["Ti", 0.283, 0.573, 0.894], ["O", 0.2724, 0.7854, 0.4783], ["O", 0.171, 0.4287, 0.7234], ["O", 0.3023, 0.6647, 0.632], ["O", 0.3746, 0.3785, 0.4541], ["O", 0.7147, 0.48, 0.6397], ["O", 0.9272, 0.9711, 0.7468], ["O", 0.2583, 0.1949, 0.7398], ["O", 0.7939, 0.2691, 0.4872], ["O", 0.4274, 0.7629, 0.5473], ["O", 0.2708, 0.0201, 0.8465], ["O", 0.8771, 0.4673, 0.832], ["O", 0.9777, 0.4354, 0.4902], ["Ti", 0.5723, 0.0356, 0.7389], ["O", 0.6016, 0.5886, 0.8977], ["Ti", 0.885, 0.8869, 0.9234], ["O", 0.339, 0.5012, 0.5561], ["O", 0.7458, 0.2933, 0.5704], ["Ti", 0.6433, 0.1253, 0.8392], ["Ti", 0.3581, 0.3226, 0.5682], ["O", 0.787, 0.7785, 0.8963], ["Ti", 0.0505, 0.4597, 0.8349], ["O", 0.4465, 0.0758, 0.7036], ["Ti", 0.1958, 0.9205, 0.8052], ["Ti", 0.6243, 0.7371, 0.9107], ["Ti", 0.4664, 0.755, 0.7086], ["Ti", 0.1479, 0.118, 0.5201], ["O", 0.9048, 0.8488, 0.566], ["O", 0.6977, 0.4811, 0.7362], ["O", 0.1201, 0.6145, 0.4559], ["O", 0.3057, 0.9801, 0.9552], ["Ti", 0.6744, 0.6594, 0.623], ["O", 0.4542, 0.3251, 0.6153], ["O", 0.6018, 0.257, 0.8084], ["O", 0.5122, 0.3646, 0.8792], ["O", 0.2395, 0.2062, 0.5676], ["O", 0.9515, 0.0161, 0.892], ["O", 0.5505, 0.8232, 0.8663], ["O", 0.0831, 0.8333, 0.6461], ["Ti", 0.4587, 0.2066, 0.6572], ["Ti", 0.0354, 0.4884, 0.6979], ["O", 0.7483, 0.2834, 0.6775], ["O", 0.4596, 0.97, 0.4843], ["Ti", 0.3528, 0.6399, 0.7867], ["O", 0.9462, 0.2383, 0.9535], ["O", 0.3499, 0.2712, 0.8191], ["Ti", 0.2056, 0.556, 0.6018], ["O", 0.4872, 0.2356, 0.5406], ["O", 0.2348, 0.9558, 0.7508], ["O", 0.5061, 0.8025, 0.9525], ["O", 0.5834, 0.8708, 0.7303], ["O", 0.5665, 0.6741, 0.671], ["Ti", 0.1996, 0.1938, 0.8429], ["O", 0.2277, 0.2134, 0.4818], ["Ti", 0.2658, 0.0644, 0.7051], ["O", 0.6307, 0.124, 0.9919], ["O", 0.1022, 0.5957, 0.6593], ["Ti", 0.3495, 0.8819, 0.5158]]}, "structure_after_r2scan": {"lattice_angstrom": [[10.88, 0.0, 0.0], [0.0, 10.88, 0.0], [0.0, 0.0, 30.849]], "sites_fractional": [["Si", 0.986, 0.9841, 0.4349], ["Si", 0.2773, 0.2754, 0.44], ["Si", 0.0244, 0.5107, 0.4422], ["Si", 0.2176, 0.7213, 0.4327], ["Si", 0.5238, 0.02, 0.4418], ["Si", 0.7301, 0.2257, 0.4424], ["Si", 0.4769, 0.4874, 0.4399], ["Si", 0.7741, 0.7887, 0.4488], ["Si", 0.1265, 0.3725, 0.3967], ["Si", 0.3774, 0.124, 0.3988], ["Si", 0.119, 0.8706, 0.392], ["Si", 0.3735, 0.6235, 0.3941], ["Si", 0.6257, 0.3757, 0.4003], ["Si", 0.8717, 0.1268, 0.3958], ["Si", 0.6289, 0.8752, 0.3994], ["Si", 0.8696, 0.6252, 0.405], ["Si", 0.9996, 0.2496, 0.3527], ["Si", 0.2515, 0.0005, 0.353], ["Si", 0.9904, 0.7423, 0.3527], ["Si", 0.249, 0.4973, 0.3512], ["Si", 0.501, 0.2511, 0.3537], ["Si", 0.7487, 0.999, 0.3523], ["Si", 0.5027, 0.7522, 0.3534], ["Si", 0.7505, 0.5017, 0.3557], ["Si", 0.125, 0.125, 0.3086], ["Si", 0.375, 0.375, 0.3086], ["Si", 0.125, 0.625, 0.3086], ["Si", 0.375, 0.875, 0.3086], ["Si", 0.625, 0.125, 0.3086], ["Si", 0.875, 0.375, 0.3086], ["Si", 0.625, 0.625, 0.3086], ["Si", 0.875, 0.875, 0.3086], ["Si", 0.0, 0.0, 0.2645], ["Si", 0.25, 0.25, 0.2645], ["Si", 0.0, 0.5, 0.2645], ["Si", 0.25, 0.75, 0.2645], ["Si", 0.5, 0.0, 0.2645], ["Si", 0.75, 0.25, 0.2645], ["Si", 0.5, 0.5, 0.2645], ["Si", 0.75, 0.75, 0.2645], ["Si", 0.125, 0.375, 0.2204], ["Si", 0.375, 0.125, 0.2204], ["Si", 0.125, 0.875, 0.2204], ["Si", 0.375, 0.625, 0.2204], ["Si", 0.625, 0.375, 0.2204], ["Si", 0.875, 0.125, 0.2204], ["Si", 0.625, 0.875, 0.2204], ["Si", 0.875, 0.625, 0.2204], ["Si", 0.0, 0.25, 0.1763], ["Si", 0.25, 0.0, 0.1763], ["Si", 0.0, 0.75, 0.1763], ["Si", 0.25, 0.5, 0.1763], ["Si", 0.5, 0.25, 0.1763], ["Si", 0.75, 0.0, 0.1763], ["Si", 0.5, 0.75, 0.1763], ["Si", 0.75, 0.5, 0.1763], ["Si", 0.125, 0.125, 0.1323], ["Si", 0.375, 0.375, 0.1323], ["Si", 0.125, 0.625, 0.1323], ["Si", 0.375, 0.875, 0.1323], ["Si", 0.625, 0.125, 0.1323], ["Si", 0.875, 0.375, 0.1323], ["Si", 0.625, 0.625, 0.1323], ["Si", 0.875, 0.875, 0.1323], ["Si", 0.0026, 0.9959, 0.0884], ["Si", 0.2468, 0.2549, 0.0873], ["Si", 0.0001, 0.498, 0.0855], ["Si", 0.2538, 0.7505, 0.0874], ["Si", 0.4975, 0.9991, 0.0899], ["Si", 0.7492, 0.2552, 0.0879], ["Si", 0.4986, 0.5004, 0.0873], ["Si", 0.7539, 0.7479, 0.0877], ["Si", 0.1245, 0.3751, 0.0379], ["Si", 0.3729, 0.1241, 0.047], ["Si", 0.1333, 0.8778, 0.0429], ["Si", 0.3773, 0.6263, 0.0414], ["Si", 0.626, 0.3826, 0.0419], ["Si", 0.8765, 0.1248, 0.047], ["Si", 0.6247, 0.8763, 0.0469], ["Si", 0.8763, 0.625, 0.0404], ["Si", 0.0147, 0.2178, 0.9992], ["Si", 0.2373, 0.0257, 0.9987], ["Si", 0.0288, 0.7332, 0.0007], ["Si", 0.234, 0.5254, 0.9958], ["Si", 0.5203, 0.2245, 0.0059], ["Si", 0.7276, 0.024, 0.0059], ["Si", 0.5249, 0.7392, 0.0009], ["Si", 0.7298, 0.5241, 0.9949], ["O", 0.6877, 0.0821, 0.7187], ["O", 0.9427, 0.3651, 0.6611], ["Ti", 0.9657, 0.6903, 0.7746], ["Ti", 0.7514, 0.522, 0.7863], ["O", 0.6506, 0.7972, 0.5932], ["O", 0.6831, 0.0248, 0.5522], ["Ti", 0.9158, 0.3269, 0.5232], ["O", 0.5824, 0.0941, 0.6318], ["O", 0.6377, 0.6458, 0.9828], ["O", 0.1003, 0.5104, 0.8848], ["O", 0.7855, 0.6923, 0.7913], ["O", 0.7205, 0.7793, 0.4985], ["Ti", 0.9693, 0.7323, 0.6104], ["Ti", 0.463, 0.3788, 0.8191], ["O", 0.3476, 0.5367, 0.8429], ["O", 0.0615, 0.0794, 0.8111], ["O", 0.8373, 0.9515, 0.6664], ["O", 0.0084, 0.1976, 0.5449], ["Y", 0.0772, 0.2179, 0.6237], ["O", 0.7808, 0.9672, 0.9602], ["Ti", 0.9214, 0.9878, 0.8073], ["Y", 0.3647, 0.8979, 0.898], ["O", 0.5143, 0.5536, 0.4858], ["O", 0.4643, 0.3297, 0.6873], ["Ti", 0.4112, 0.2265, 0.9061], ["O", 0.5022, 0.0958, 0.8838], ["Ti", 0.7399, 0.0947, 0.6599], ["O", 0.0621, 0.0526, 0.4734], ["O", 0.749, 0.2123, 0.8786], ["O", 0.8267, 0.6691, 0.6315], ["Y", 0.6239, 0.8219, 0.8051], ["O", 0.1254, 0.3435, 0.8062], ["Ti", 0.5888, 0.1579, 0.5701], ["Ti", 0.9071, 0.1792, 0.8991], ["O", 0.2319, 0.9759, 0.5361], ["O", 0.0095, 0.8412, 0.8138], ["O", 0.5803, 0.5704, 0.5783], ["O", 0.0331, 0.7675, 0.7289], ["O", 0.8873, 0.8874, 0.4559], ["Ti", 0.4604, 0.5893, 0.5406], ["O", 0.6137, 0.4871, 0.8184], ["O", 0.1237, 0.1201, 0.9875], ["Ti", 0.6197, 0.4003, 0.6882], ["O", 0.8624, 0.1701, 0.6269], ["O", 0.5377, 0.0117, 0.7989], ["O", 0.2888, 0.6568, 0.729], ["O", 0.2645, 0.7247, 0.903], ["Ti", 0.1945, 0.7192, 0.6788], ["Y", 0.6939, 0.4227, 0.8858], ["O", 0.0142, 0.2644, 0.8667], ["O", 0.067, 0.5881, 0.8036], ["O", 0.2447, 0.2184, 0.8957], ["O", 0.9836, 0.8015, 0.9559], ["O", 0.158, 0.3979, 0.6159], ["O", 0.4829, 0.6899, 0.7746], ["O", 0.0704, 0.6343, 0.5776], ["O", 0.2666, 0.7737, 0.8127], ["O", 0.4496, 0.2617, 0.9609], ["Ti", 0.9763, 0.9253, 0.6959], ["O", 0.2696, 0.1606, 0.6536], ["O", 0.3767, 0.4494, 0.7698], ["O", 0.293, 0.492, 0.9483], ["O", 0.1262, 0.6272, 0.9855], ["Ti", 0.7407, 0.8664, 0.5511], ["O", 0.7649, 0.462, 0.9494], ["O", 0.6292, 0.1204, 0.4557], ["O", 0.0748, 0.0588, 0.6831], ["O", 0.9044, 0.5415, 0.7437], ["Ti", 0.2382, 0.3493, 0.7615], ["Ti", 0.8019, 0.343, 0.6209], ["O", 0.7548, 0.9978, 0.8255], ["O", 0.3313, 0.8336, 0.681], ["O", 0.8904, 0.4029, 0.5744], ["Ti", 0.2605, 0.5684, 0.8954], ["O", 0.2752, 0.7929, 0.4739], ["O", 0.1418, 0.4239, 0.7225], ["O", 0.2759, 0.6341, 0.6372], ["O", 0.3757, 0.3826, 0.4537], ["O", 0.6962, 0.4745, 0.6417], ["O", 0.9092, 0.9709, 0.7502], ["O", 0.2287, 0.1945, 0.7415], ["O", 0.7916, 0.2744, 0.4877], ["O", 0.4031, 0.7431, 0.5483], ["O", 0.2538, 0.0136, 0.8465], ["O", 0.8516, 0.4578, 0.8332], ["O", 0.9931, 0.4363, 0.4874], ["Ti", 0.5487, 0.0267, 0.7395], ["O", 0.5855, 0.5863, 0.8972], ["Ti", 0.8768, 0.8853, 0.9229], ["O", 0.331, 0.4758, 0.5549], ["O", 0.6901, 0.2787, 0.5791], ["Ti", 0.6246, 0.1182, 0.8409], ["Ti", 0.3508, 0.2887, 0.552], ["O", 0.7751, 0.7763, 0.8981], ["Ti", 0.0259, 0.4496, 0.839], ["O", 0.4205, 0.0752, 0.7053], ["Ti", 0.1764, 0.9151, 0.806], ["Ti", 0.6127, 0.733, 0.9124], ["Ti", 0.4464, 0.743, 0.7098], ["Ti", 0.1459, 0.1149, 0.5195], ["O", 0.8964, 0.8398, 0.572], ["O", 0.6742, 0.4592, 0.7382], ["O", 0.1257, 0.6179, 0.4539], ["O", 0.3027, 0.9917, 0.9538], ["Ti", 0.6572, 0.6523, 0.6243], ["O", 0.4443, 0.2662, 0.6016], ["O", 0.5824, 0.2494, 0.8093], ["O", 0.4887, 0.3556, 0.8801], ["O", 0.2271, 0.1946, 0.5703], ["O", 0.938, 0.0145, 0.8885], ["O", 0.5377, 0.8201, 0.8678], ["O", 0.0687, 0.8278, 0.6499], ["Ti", 0.4343, 0.1932, 0.6557], ["Ti", 0.0013, 0.481, 0.6975], ["O", 0.7098, 0.2694, 0.6747], ["O", 0.4686, 0.9584, 0.4863], ["Ti", 0.3357, 0.6332, 0.7894], ["O", 0.9374, 0.2343, 0.9537], ["O", 0.3315, 0.2601, 0.8178], ["Ti", 0.1996, 0.5394, 0.5961], ["O", 0.4739, 0.2031, 0.527], ["O", 0.2136, 0.9496, 0.7505], ["O", 0.4926, 0.7998, 0.9531], ["O", 0.56, 0.8628, 0.7305], ["O", 0.5478, 0.6624, 0.6722], ["Ti", 0.1828, 0.1893, 0.8425], ["O", 0.2381, 0.2334, 0.4899], ["Ti", 0.2385, 0.0663, 0.7073], ["O", 0.6266, 0.1264, 0.9904], ["O", 0.0581, 0.6022, 0.6652], ["Ti", 0.3495, 0.8745, 0.5153]]}, "definitions": "The barrier for holes is the channel's valence edge less the insulator's, and that for electrons is the insulator's conduction edge less the channel's. By our own rule, the glass's valence edge passes over one filled level for every 20 anions, which in oxides usually puts it 0.2 to 0.7 eV under the highest, and with nitrogen can put it further. Its conduction edge passes over up to as many empty levels that are spread over fewer than ten atoms.", "run_times": ["r²SCAN and HSE06 on the channel's crystal in our DFT code (8 atoms): 26 s on 16 vCPUs (Intel Xeon).", "melt, quench and vibrations of the glass with PET-MAD, 6 runs (106 atoms): 1,101 to 1,842 s each on 4 vCPUs (AMD EPYC, Intel Xeon).", "r²SCAN relaxation of the glass in our DFT code, 6 runs (106 atoms): 194 to 820 s each on 16 vCPUs (Intel Xeon).", "levels of the glass in our DFT code, once with HSE06 and twice with dielectric-dependent PBE0, 6 runs (106 atoms): 251 to 844 s each on 16 vCPUs (AMD EPYC, Intel Xeon).", "melt and quench of the insulator on the channel with PET-MAD, 10 runs (219 atoms): 525 to 1,972 s each on 16 vCPUs (AMD EPYC, Intel Xeon).", "r²SCAN relaxation of the stack in our DFT code, 10 runs (219 atoms): 148 to 426 s each on 16 vCPUs (AMD EPYC, Intel Xeon)."]}